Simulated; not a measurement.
{"formula": "Cs3Mo2Cl9", "space_group": "P6_3/mmc", "property": "lattice thermal conductivity", "of": {"temperature_K": 600}, "method": {"name": "the phonons' Boltzmann equation with three-phonon, four-phonon and isotope scattering but none by spins, and wave-like tunnelling between branches, on forces from r²SCAN+U+rVV10", "program": "The DFT code, phono3py 4.13 and FourPhonon 1.3, with our own scripts for the force constants", "known_error": "In our tests near 300 K, some in PBEsol, crystals that were too anharmonic for this method or had imaginary modes came out at 0.3 to 4 times the measured value."}, "notes": ["An element's sites are numbered in the order in which the structure lists them.", "Wavevectors q are in the reciprocal axes of the conventional cell.", "The remaining notes are on the crystal's structure and ground state.", "r²SCAN+U+rVV10 can choose the wrong magnetic order, or give one to a crystal that really has none."], "caution": "Some of these results are doubtful; see the notes after them.", "structure": {"cell": {"a": 7.224, "c": 18.09}, "sites": [["Cs", "2b", 0, 0, 0.25], ["Cs", "4f", "1/3", "2/3", 0.0744], ["Mo", "4f", "1/3", "2/3", 0.662], ["Cl", "6h", 0.5073, 0.0146, 0.25], ["Cl", "12k", 0.1724, 0.3448, 0.5891]], "relaxed_in": "r²SCAN+U+rVV10 (U = 2.7 eV on Mo)", "starting_structure": "a measured one from the Crystallography Open Database"}, "values": {"conductivity_W_per_m_K": null}, "ground_state": {"method": "r²SCAN+U+rVV10", "program": "dft", "energy_above_hull_meV_per_atom": 0, "magnetic_order": "antiferromagnetic"}, "notes_on_the_results": {"notes": ["The conductivity isn't settled, since in displacements as large as thermal motion's at 600 K the cubic forces are 31.6% of the harmonic ones, and we trust force constants of the lattice at rest only up to 30%. The fitted force constants give no imaginary phonon.", "Its phonons' widths are on average 12.0% of their frequencies, where we trust this perturbation theory only up to 8%. Without four-phonon scattering, whose calculated rates are unsure once they are so high, the mean width would be 7.4%. The solution itself came to 0.36 W/(m K), as a mean over directions. That and the figures below may be far off, and count as no values. In our tests, crystals that were too anharmonic mostly came out at 0.4 to 0.9 times their measured conductivities, but CuI at 4 times. The force constants were fitted to the forces in 22 randomly displaced supercells, with Born charges found by perturbation theory with PBEsol+U, on the crystal as relaxed in that, with a U of 4.38 eV on Mo.", "By direction, the solution came to 0.35 W/(m K) in the plane of a and b, and 0.37 along c.", "The forces are those of the antiferromagnetic state that was calculated, at 0 K. Its spins then have less symmetry than the crystal, so the fit averages the force constants over their domains, and misses the harmonic forces by 0.4%. Heat that the spins carry is left out, and so is their scattering of phonons. That scattering would lower the lattice's part, above all where the spins are disordered. In our test at 300 K, MnF₂, MnO and MnTe, and NiO and Fe₂O₃ with a U, came out at 0.7 to 1.4 times their measured conductivities, but Cr₂O₃ at 3.4 times.", "The heat capacity is 1.40 MJ/(m³ K). In displacements as large as classical thermal motion's, the cubic forces are 32% of the harmonic ones. The strongest bonds set that figure, which says little of a loosely held atom. Over all the modes, most of which carry little heat, the phonons' widths are on average 12.0% of their frequencies, and would be 7.4% without four-phonon scattering. Four-phonon collisions make 20% of the scattering of those that carry the heat.", "Half of the heat is carried by phonons below 22 cm⁻¹, and nine tenths below 55, in a spectrum that reaches 341 and whose widest gap runs from 202 to 237. Half is carried by free paths of over 6.6 nm, in modes that hold 0.68% of the heat capacity. Half is carried by phonons that are faster than 1.5 km/s, and half by those that live longer than 3.5 ps. These medians follow whichever modes still carry the heat, so more scattering can raise them.", "By frequency, in steps of 20 cm⁻¹ from zero, the shares of the heat are 43, 37, 11, 3, 0, 0, 0 and 0%, with 5% above 160. By branch, counted from the lowest at each wavevector, the first 6 carry 20, 20, 19, 5, 12 and 7%, and the other 78 together 17%.", "These are the 8 modes with the largest shares of the heat on this mesh of 243 wavevectors, each with its number of equivalent wavevectors, its frequency, speed and lifetime, and their joint share: branch 3 at q = (1/9, 0, 0), ×6, 17 cm⁻¹, 2.8 km/s, 11 ps, 8.9%; branch 2 at q = (1/9, 0, 0), ×6, 10 cm⁻¹, 1.6 km/s, 20 ps, 5.1%; branch 1 at q = (1/9, 0, 0), ×6, 8 cm⁻¹, 1.4 km/s, 25 ps, 5.0%; branch 5 at q = (1/9, 0, 1/3), ×12, 22 cm⁻¹, 2.3 km/s, 4.1 ps, 4.3%; branch 2 at q = (1/9, 0, 1/3), ×12, 15 cm⁻¹, 1.7 km/s, 7.5 ps, 4.1%; branch 1 at q = (1/9, 0, 1/3), ×12, 13 cm⁻¹, 1.5 km/s, 8.4 ps, 3.9%; branch 3 at q = (0, 0, 1/3), ×2, 17 cm⁻¹, 2.6 km/s, 9.8 ps, 3.0%; branch 5 at q = (1/9, 1/9, 1/3), ×12, 31 cm⁻¹, 2.4 km/s, 2.8 ps, 2.4%. The modes nearest Γ also stand for the longer waves that the mesh misses, so their shares, and those of the lowest frequencies, depend on the mesh. The four-phonon rates are sampled at random, so the lifetime and share of a mode that is scattered mostly that way can be far off.", "It would be 18% higher without four-phonon scattering, 1% higher with one isotope of each element, and the same by relaxation times, which treat every collision as resisting the flow. Tunnelling between modes gives 41% of it, or 0.15 W/(m K), which is left out of the shares of the heat above. Our own correction for the longest sound waves, which phono3py's mesh samples poorly, gives 9% of the conductivity. In grains of 100 nm, whose walls scatter every phonon, it is 0.33 W/(m K), or 92% as much. That includes 0.15 W/(m K) of tunnelling, which was calculated again with the walls' scattering added to the modes' widths. Of the heat in those grains, tunnelling aside, half is carried below 25 cm⁻¹ and nine tenths below 59, and the lowest three branches carry 55%. With tunnelling, the conductivity within such a grain is 0.32 W/(m K) along a, 0.32 along b and 0.35 along c. Tunnelling isn't calculated again for the mean values without four-phonon scattering and with one isotope of each element, but is held at 0.15 W/(m K).", "By the fitted force constants, the lowest optical mode at Γ is 25 cm⁻¹, moving the atoms mostly perpendicular to c, with 39% of its kinetic energy on Cs (23% on Cs1 and 17% on Cs2), 36% on Cl (20% on Cl2 and 16% on Cl1) and 25% on Mo; and the lowest mode of the waves that double the cell, at A, is 13 cm⁻¹, moving the atoms mostly perpendicular to c, with 45% of its kinetic energy on Cs (31% on Cs2 and 14% on Cs1), 35% on Cl (23% on Cl2 and 12% on Cl1) and 20% on Mo. Under 40 cm⁻¹ the fit can be off by tens of cm⁻¹, and can hide a weak instability. A mode can be low because its atoms are heavy, so these shares needn't show which atom is held most loosely.", "At 600 K its phonons are strongly damped. Heat then also shifts their frequencies, which is left out, and can change the value by a third or more.", "A separate calculation of its harmonic spectrum, by frozen waves, found no imaginary mode at its own wavevectors.", "The remaining notes are on the crystal's structure and ground state.", "A U works against bonds between atoms of Mo or W, and favours moments in their place. In this crystal, atoms of Mo or W have moments, and their polyhedra share edges or faces. Not all such neighbours really bond. But if these do, their moments, their couplings and the gap may be false, and a form with shorter bonds may be more stable.", "The gap in r²SCAN+U+rVV10 may be too narrow, but a U on Mo or W can also open a gap in a crystal that is really a metal."]}, "run_times": {"this_property": ["Drawing of randomly displaced supercells: 3 s on 4 vCPUs (AMD EPYC).", "r²SCAN+U+rVV10 single point, 26 runs (spin-polarised): from 47 s (168 atoms, 1 k-point) to 5.0 min (280 atoms, 2 k-points) on 16 vCPUs (AMD EPYC), summing to 55 min.", "PBEsol+U single point, 2 runs (56 atoms, spin-polarised): 18 s (8 k-points) and 37 s (30 k-points) on 16 vCPUs (AMD EPYC).", "PBEsol+U relaxation (56 atoms, 8 k-points, spin-polarised, 6 steps): 31 s on 16 vCPUs (AMD EPYC).", "PBEsol+U single point with band energies, 2 runs (56 atoms, 30 k-points, spin-polarised): 77 s (bands at 30 k-points) and 86 s (bands at 29 k-points) on 16 vCPUs (AMD EPYC).", "PBEsol+U DFPT permittivity and Born charges with their ground state (56 atoms, 6 k-points, further k-points of its own for the field's response, spin-polarised): 1.8 min on 16 vCPUs (AMD EPYC).", "phono3py and FourPhonon, phonon Boltzmann transport with three-phonon scattering and randomly sampled four-phonon processes, after a fit of force constants to given forces (28 atoms, 243 three-phonon q-points): 4.3 min on 16 vCPUs (AMD EPYC).", "Together these used 17 vCPU-hours."]}}